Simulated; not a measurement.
{"step": "CH3OH* + F* → CH3O* + HF*", "face": "Ru(0001)", "about": "Part of a network of reactions for the thermal atomic layer deposition of Ru on itself. The slab was cut from the crystal at rev-vdW-DF2's lattice (a = 2.711, c = 4.276 Å), and is 6.4 Å thick, with its lowest 50% of atoms held. In rev-vdW-DF2's tests of this slab with Cl, CO and an adatom, a finer k-mesh than the energies' moved an energy of adsorption by up to 0.01 eV (0.5%), a wider cell (where the site was the same) by 0.01 eV (0.6%), and more held layers by 0.07 eV (3.3%), where the percentages are of those energies' mean size.", "method": "Plane-wave PAW DFT in our DFT code. rev-vdW-DF2 made the structures and vibrations, from starts that learned potentials proposed, and r²SCAN+rVV10, optB88-vdW and RPBE are single points on those structures. optB88-vdW is close kin to rev-vdW-DF2, so their agreement shows little, and RPBE has no dispersion, so it binds large fragments too weakly. A star marks what is adsorbed. Each fragment is alone in its cell on a clean face, where a film that grows is crowded and rough. Energies are electronic, with no zero-point energy unless they say so. The slab is Ru64, with its lowest 32 atoms held, in a cell of 1.02 nm² by 22.5 Å, with a dipole correction. Its k-mesh is 2×2 shifted for structures and 3×3 shifted for energies, which are extrapolated from a Gaussian smearing of 0.2 eV. Each energy had a search for lower electronic states. rev-vdW-DF2's also tested for a magnet, and the other methods have spin only where it found one. Wavenumbers are with the slab held still, so by the reduced mass the stretch of a bond to one of its atoms is too low, by up to about half where that atom is much the lighter. Reactants and products are each at their lowest found, and apart, from runs that aren't among those timed here. Atoms count as bonded within 1.22 times the sum of their covalent radii plus 0.1 Å, and hollows of different stacking aren't told apart.", "search": "The learned potential PET-MAD began 18 scans and 40 guesses with the bonds half made, and refined the lowest, which it also tried at 24 other places. Another learned potential climbed from 32 copies of the lowest tops. DFT tried 3 of the lowest paths, and a lower one may exist. Moves between sites and conformers are taken to be faster than the step. One calculator jumped between all these structures, which is the likely cause of any warning on its trajectory's energy.", "known_errors": ["Against 15 barriers of small molecules on Ru, Rh, Ir and NiAl, derived from measurements (three are those of functionals that match molecular beams, one of them RPBE), the mean absolute error was 0.41 eV (46% of the mean size) in rev-vdW-DF2, 0.50 (55%) in r²SCAN+rVV10, 0.35 (39%) in optB88-vdW and 0.16 (18%) in RPBE. On average rev-vdW-DF2 put the 7 from the gas 0.56 eV (77%) too low, the 5 splittings on the surface 0.29 eV (31%) too low and the 3 recombinations 0.28 eV (22%) too high. In rev-vdW-DF2, 29 differences between them of over 0.2 eV (0.87 on average) were 58% off, and 86% had the right sign. So rev-vdW-DF2 missed our pass mark (0.2 eV and 25%, with differences under 50% off and 85% right in sign). RPBE met it. Trends between faces are barely tested. No measured case had a halogen, a precursor or a large ligand, or was on Mo or a silicide.", "A random 162 steps were searched again on PET-MAD alone, about three times as hard and from another seed. In rev-vdW-DF2 its top was over 0.1 eV lower (about 14% of a typical barrier) in 24, and that much higher in 11. Only 10 of the lower ones were converged saddles that lead to the products, and those were at most 0.5 eV lower.", "As a test of the program alone, VASP made r²SCAN+rVV10 single points on the same structures for 1099 steps of smaller fragments without spin. Its barriers differed from our DFT code's by a mean 0.004 eV (0.6% of their mean size), and by at most 0.03."], "outcome": "The top is a saddle that was converged on DFT's forces, with a negative curvature along its mode. DFT relaxations from its two sides gave the structures before and after it. Those could stop at 0.05 eV/Å, so either may be a shelf and no true minimum.", "top_above_the_reactants_eV": {"rev-vdW-DF2": 0.19, "r²SCAN+rVV10": 0.25, "optB88-vdW": 0.22, "RPBE": 0.23, "range": "0.06 eV, 27% of their mean size (0.06 eV without RPBE)"}, "reaction_energy_eV": {"rev-vdW-DF2": 0.1, "r²SCAN+rVV10": 0.18, "optB88-vdW": 0.14, "RPBE": 0.11, "range": "0.08 eV, 60% of their mean size (0.08 eV without RPBE)", "signs": "agree"}, "rates": {"about": "By transition-state theory, at kT/h over the highest in free energy of the top and the two sides, with no tunnelling, diffusion or count of equivalent paths. Where two fragments meet, a constant is per site, and is to be multiplied by both coverages. The adsorbate's atoms vibrate harmonically on a rigid slab, with imaginary modes and those under 50 cm⁻¹ raised to that, which understates the entropy of what is loosely bound.", "°C": [200, 300, 400], "forward": {"rev-vdW-DF2_zero_point_change_to_the_top_eV": -0.07, "rev-vdW-DF2_prefactor_over_the_top_at_300_°C_per_s": "5.7e+12", "log10_rate_constant_per_s": {"rev-vdW-DF2": [11.4, 11.7, 11.9], "r²SCAN+rVV10": [10.8, 11.2, 11.5], "optB88-vdW": [11.1, 11.5, 11.7], "RPBE": [11.0, 11.3, 11.6], "range": [0.6, 0.5, 0.4], "range_without_RPBE": [0.6, 0.5, 0.4]}}, "backward": {"rev-vdW-DF2_zero_point_change_to_the_top_eV": 0.0, "rev-vdW-DF2_prefactor_over_the_top_at_300_°C_per_s": "2.2e+12", "log10_rate_constant_per_s": {"rev-vdW-DF2": [11.4, 11.5, 11.7], "r²SCAN+rVV10": [11.6, 11.8, 11.9], "optB88-vdW": [11.5, 11.7, 11.8], "RPBE": [11.1, 11.4, 11.5], "range": [0.5, 0.4, 0.4], "range_without_RPBE": [0.2, 0.3, 0.2]}}}, "in_rev-vdW-DF2": {"apart": {"CH3OH*": "O to 1 Ru", "F*": "F to 3 Ru", "CH3O*": "O to 3 Ru", "HF*": "no bond to the slab"}, "along_the_path": {"before": {"eV_against_the_top_on_the_structures_mesh": -0.48, "parting_O5–H6_Å": 1.06, "forming_H6–F7_Å": 1.35, "bonded": "O to 2 Ru; F to 1 Ru"}, "top": {"eV_against_the_top_on_the_structures_mesh": 0.0, "parting_O5–H6_Å": 2.09, "forming_H6–F7_Å": 0.95, "bonded": "O to 3 Ru"}, "after": {"eV_against_the_top_on_the_structures_mesh": -0.16, "parting_O5–H6_Å": 4.02, "forming_H6–F7_Å": 0.95, "bonded": "O to 3 Ru"}}, "at_the_top": {"bonds_to_the_slab_Å": {"O5–Ru(s)": [2.19, 2.19, 2.28]}, "own_bonds_Å": {"C1–H2": 1.1, "C1–H3": 1.1, "C1–H4": 1.1, "C1–O5": 1.44, "H6–F7": 0.95}, "bader_charge_e": -0.55, "bader_charges_e": {"C1": 0.45, "H2": 0.03, "H3": 0.03, "H4": 0.03, "O5": -1.05, "H6": 0.68, "F7": -0.72}, "work_function_eV": {"clean": 5.3, "with_it": 4.79}, "d_band_centre_of_the_bonded_atoms_when_clean_eV": -1.46, "largest_move_of_a_slab_atom_Å": 0.04, "wavenumbers_cm-1": "233i 58 77 99 133 141 154 241 296 336 537 952 1118 1127 1407 1426 1439 2922 3003 3009 3476", "structure_Å": "C1 0.00 0.00 2.98; H2 0.18 1.08 3.04; H3 -0.87 -0.26 3.59; H4 0.89 -0.54 3.33; O5 -0.25 -0.36 1.60; H6 -1.67 -1.77 2.21; F7 -2.56 -1.95 2.51; Ru(s) -0.22 -1.99 0.01; Ru(s) -1.57 0.37 0.01; Ru(s) 1.08 0.34 0.00"}}, "notes_on_the_results": {"doubts": ["The minimum just before the top, with the reactants side by side, lies 0.29 eV below them apart, so the barrier from there is that much higher."]}, "run_times": ["a search for a fragment's poses with the learned potential PET-MAD (70 atoms): 134 s on 16 vCPUs (AMD EPYC).", "a search for a step's saddles with the learned potential PET-MAD (71 atoms): 689 s on 16 vCPUs (AMD EPYC).", "rev-vdW-DF2 search for a saddle and its ends in our DFT code, with the learned potential PET-MAD choosing the steps (71 atoms): 1,089 s on 16 vCPUs (AMD EPYC).", "rev-vdW-DF2 relaxation of a slab in our DFT code (64 atoms): 29 s on 16 vCPUs (AMD EPYC).", "rev-vdW-DF2 single point on a slab in our DFT code, with a search for lower electronic states, 3 runs (64 to 71 atoms): 16 to 377 s each on 16 vCPUs (AMD EPYC).", "r²SCAN+rVV10 single point on a slab in our DFT code, with a search for lower electronic states, 2 runs (64 to 71 atoms): 130 to 208 s each on 16 vCPUs (AMD EPYC).", "optB88-vdW single point on a slab in our DFT code, with a search for lower electronic states, 2 runs (64 to 71 atoms): 32 to 91 s each on 16 vCPUs (AMD EPYC).", "RPBE single point on a slab in our DFT code, with a search for lower electronic states, 2 runs (64 to 71 atoms): 24 to 52 s each on 16 vCPUs (AMD EPYC).", "searches for saddles and their ends with a learned potential, and not DFT (71 atoms): 39 s on one shared H100.", "rev-vdW-DF2 force constants of an adsorbate by finite differences in our DFT code, 2 runs (71 atoms): 302 to 468 s each on 16 vCPUs (AMD EPYC)."]}